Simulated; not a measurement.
{"title": "Dissociative adsorption, on bare Si(100), with buckled dimers (p(2×2)): H₂ dissociates at a bond to H", "sort": "dissociative adsorption", "process": "Steps of this sort occur in chemical vapour and atomic layer deposition. These molecules and this surface are one of many combinations that were calculated for comparison, and need not be a working process.", "equation": "H₂ → H* + H*", "notation": "A star marks what is bound to the surface.", "surface": "bare Si(100), with buckled dimers (p(2×2))", "molecules": ["H₂, hydrogen"], "series": [{"series": "on several surfaces: H₂ dissociates at a bond to H", "what_changes": "the surface", "here": "bare Si(100), with buckled dimers (p(2×2))"}, {"series": "on bare Si(100), with buckled dimers (p(2×2)): HY dissociates at a bond to H", "what_changes": "the molecule HY", "here": "H₂"}], "method": {"slab": "The slab was cut from the bulk crystal, with 7 atomic layers and an H-capped back. The lowest 2 layers and their H are held. The cell has r²SCAN+rVV10's own lattice constants. The p(2×2) buckling stands in for the real face's closely related c(4×2). For this record DFT relaxed all but the 32 held atoms of the slab's 72 (Si₅₆H₁₆), in a periodic cell of 10.87 by 10.87 Å at 90° (1.18 nm²) that is 27.5 Å high. Any DFT that went into making the slab beforehand, as for its lattice constants, was done in our DFT code, another plane-wave PAW code.", "dft": "Plane-wave PAW DFT in VASP 6.6.1, with a cutoff of 500 eV, a 2×2 mesh of k-points shifted from Γ by 0.5 and 0.5 of a step, Gaussian smearing of 0.01 eV and a dipole correction. Each gas is one molecule in a box, at the same cutoff. The PAW datasets are VASP's H_GW and Si, whose projectors are applied in real space on slabs. Structures were converged on r²SCAN+rVV10's own forces, to 0.03 eV/Å unless a doubt says otherwise, by our optimiser, in which a learned potential only chooses the next point. Each energy is then a single point from a fresh start, with its total moment held at a whole number. Where a closed shell on a slab had orbitals that polarise easily, or a narrow gap, a start with opposed moments was tried too, and a triplet if that won, if the gap was narrow or, in r²SCAN+rVV10, if one atom had filled and empty levels close together. A molecule with a small gap was tried at other total moments. Other methods began from r²SCAN+rVV10's moments, and on a slab kept an open shell's total. The lowest state is given, and that search can miss a lower one. The values in HSE06-D3(BJ), rev-vdW-DF2 and RPBE are such single points on r²SCAN+rVV10's structures, and not those methods' own minima or saddles. RPBE has no dispersion term, so can put a state that dispersion binds, as it does a large adsorbed molecule, far too high. The values on a finer k-mesh are single points on the same structures. Short launches in RPBE start each run, seed its spins, and print the charges of r²SCAN+rVV10's orbitals, which they then hold still. Their energies and forces, of which VASP can warn, aren't used.", "search": "Paths were searched with the potential PET-MAD (PET-MAD-S 1.6, learned from r²SCAN without spin), with D3(BJ) added. From 4 choices of reacting atoms it relaxed 194 poses with the bonds half made, tried to climb from 13 of them to saddles, and drove the bonds from 20 other starts, and found 31 paths, repeats included. The choices were of these sorts: with the molecule's H brought to a Si atom bonded to three Si, and its H to a Si atom bonded to three Si, across the bond between those; with the molecule's H brought to a Si atom bonded to three Si, and its H to a Si atom bonded to three Si. A second learned potential made 127 further searches for saddles and relaxed 200 poses of the adsorbed gas. The path that is given began as the second potential's proposal. 7 of the lowest paths were then tried in DFT. The record gives one that runs downhill from the gas if there is one, and otherwise the lowest, preferring those without side reactions. Each saddle has a negative curvature in DFT, and was followed down on both sides. A lower path, or another reaction altogether, may exist. Any barrier between the gas and the path's start wasn't searched for in DFT.", "zero_point_terms": "They are harmonic, from the vibrations of 9 atoms at and around the reacting bonds, with all the others held. Each is for r²SCAN+rVV10's own states, and needn't suit a method whose value is between others. DFT's are from central differences of 0.03 Å, which soften the turning of an X–H, so that a free H₂'s or HF's reads up to about 200i cm⁻¹. "}, "known_errors": ["This sort of step missed our check against measurements. Against 2 measured activation energies of water's and methanol's sticking on Si(001), with zero-point terms added, r²SCAN+rVV10 was off by 0.45 eV on average (123% of their mean size), and too low in each. On the same structures the error was 0.27 eV (74%) in HSE06-D3(BJ), 0.33 eV (92%) in rev-vdW-DF2, 0.15 eV (40%) in RPBE. An apparent activation energy of sticking is only a rough measure of the saddle's energy from the gas. No precursor was checked. These checks, and any counts of repeated searches, are from calculations in our DFT code, another code. On our DFT code's structures for 81 cases, VASP's barriers and energies differed from that code's by a mean 0.016 eV in r²SCAN+rVV10 (1.4% of their mean size), by 0.009 eV or less in HSE06-D3(BJ) and RPBE (under 1%), and by 0.031 eV in rev-vdW-DF2 (3%). In the 38 quickest of 64 cases that were repeated whole, r²SCAN+rVV10's values differed by a median 0.013 eV (1%). But three of those searches ended with another path or site, and had values up to fourfold, or 1.5 eV, apart.", "In 97 random steps of this kind, searched with one potential, a second search with twice the tries found a path more than 0.1 eV lower, or one with no barrier, in 16, where barriers averaged 0.9 eV. Three slower ones hadn't ended, and neither search can find a mechanism that wasn't among its routes.", "In our DFT code, a finer k-mesh moved barriers and reaction energies by under 0.01 eV on average (under 1%), and by 0.17 eV at most.", "Energies are electronic ones, extrapolated to no smearing, with no zero-point, thermal or entropy terms and no spin–orbit coupling. They hold for this slab and coverage, and the slab's size wasn't varied for this case."], "reacting_bonds": {"site_and_mechanism": "with the molecule's H brought to a Si atom bonded to three Si, and its H to a Si atom bonded to three Si", "bonds_to_form": ["H74–Si49", "H73–Si56"], "bonds_to_break": ["H74–H73"]}, "outcome": "One saddle was found on the path.", "values": [{"quantity": "barrier", "definition": "The energy of the saddle less that of the path's start.", "eV": {"r²SCAN+rVV10": 0.31, "HSE06-D3(BJ)": 0.36, "rev-vdW-DF2": 0.35, "RPBE": 0.44, "r²SCAN+rVV10 on a finer k-mesh": 0.31}, "agreement": "The slab's 3 methods with dispersion span 0.05 eV, or 16% of r²SCAN+rVV10's value.", "zero_point_term_to_add_eV": {"r²SCAN+rVV10": 0.03}}, {"quantity": "saddle's energy from the gas", "definition": "The energy of the saddle less that of the reactants apart. It's negative where the saddle lies below the gas's level.", "eV": {"r²SCAN+rVV10": 0.24, "HSE06-D3(BJ)": 0.26, "rev-vdW-DF2": 0.27, "RPBE": 0.46, "r²SCAN+rVV10 on a finer k-mesh": 0.24}, "agreement": "The slab's 3 methods with dispersion agree on the sign, and span 0.03 eV, or 13% of r²SCAN+rVV10's value. RPBE, without dispersion, has the same sign as r²SCAN+rVV10.", "zero_point_term_to_add_eV": {"r²SCAN+rVV10": 0.06}}, {"quantity": "reverse barrier", "definition": "The energy of the saddle less that of the path's end.", "eV": {"r²SCAN+rVV10": 2.07, "HSE06-D3(BJ)": 1.99, "rev-vdW-DF2": 1.84, "RPBE": 1.87, "r²SCAN+rVV10 on a finer k-mesh": 2.06}, "agreement": "The slab's 3 methods with dispersion span 0.23 eV, or 11% of r²SCAN+rVV10's value.", "zero_point_term_to_add_eV": {"r²SCAN+rVV10": -0.11}}, {"quantity": "adsorption energy", "definition": "The energy of the path's start less that of the reactants apart. It's negative where the gas binds, before it reacts. Only places near the reacting sites were searched.", "eV": {"r²SCAN+rVV10": -0.06, "HSE06-D3(BJ)": -0.1, "rev-vdW-DF2": -0.08, "RPBE": 0.02, "r²SCAN+rVV10 on a finer k-mesh": -0.06}, "agreement": "The slab's 3 methods with dispersion agree on the sign, and span 0.04 eV.", "zero_point_term_to_add_eV": {"r²SCAN+rVV10": 0.03}}, {"quantity": "reaction energy", "definition": "The energy of the path's end less that of the reactants apart. It's negative where the step releases energy. The product is the minimum in which this path ends, and may not be the lowest.", "eV": {"r²SCAN+rVV10": -1.83, "HSE06-D3(BJ)": -1.73, "rev-vdW-DF2": -1.57, "RPBE": -1.41, "r²SCAN+rVV10 on a finer k-mesh": -1.82}, "agreement": "The slab's 3 methods with dispersion agree on the sign, and span 0.26 eV, or 14% of r²SCAN+rVV10's value. RPBE, without dispersion, has the same sign as r²SCAN+rVV10.", "zero_point_term_to_add_eV": {"r²SCAN+rVV10": 0.16}}, {"quantity": "reaction energy to the lowest product found", "definition": "The same equation's energy, to the lowest product of a separate search over sites and conformers, which a learned potential proposed and DFT relaxed. No path to that product was calculated. This case's series take this value. Its route or site, before it relaxed: with the molecule's H brought to a Si atom bonded to three Si, and its H to a Si atom bonded to three Si, across the bond between those. In it Si49 is bonded to H74, Si41, Si48 and Si52; Si52 is bonded to H73, Si43, Si44 and Si49; H73 is bonded to Si52; H74 is bonded to Si49.", "eV": {"r²SCAN+rVV10": -2.12, "HSE06-D3(BJ)": -2.07, "rev-vdW-DF2": -1.83, "RPBE": -1.7, "r²SCAN+rVV10 on a finer k-mesh": -2.12}, "agreement": "The slab's 3 methods with dispersion agree on the sign, and span 0.29 eV, or 14% of r²SCAN+rVV10's value. RPBE, without dispersion, has the same sign as r²SCAN+rVV10."}], "rate_constants": {"about": "log₁₀ of rates in s⁻¹ over one saddle at one site, by harmonic transition-state theory. Each takes its method's energies, and r²SCAN+rVV10's quantum vibrations of the atoms that the zero-point terms cover, with those under 50 cm⁻¹ raised to that. The spread is that of the methods with dispersion. It isn't the whole error, since tunnelling, other paths, anharmonic motion and the other atoms' entropy are left out. None is given where a barrier is too low for the theory, or from a molecule that the method binds by under 3kT. They haven't been checked against measurements, and aren't rates of growth or etching.", "tables": [{"of": "From the gas over the saddle. It's for a free site and an ideal gas at 1 Torr, and holds while adsorbed molecules mostly desorb again. None is given where they would mostly fill the site.", "rates": [{"celsius": 100, "log10_per_second": {"r²SCAN+rVV10": 0.3, "HSE06-D3(BJ)": 0.0, "rev-vdW-DF2": -0.1, "RPBE": -2.6}, "spread_in_decades": 0.4}, {"celsius": 200, "log10_per_second": {"r²SCAN+rVV10": 1.0, "HSE06-D3(BJ)": 0.8, "rev-vdW-DF2": 0.7, "RPBE": -1.3}, "spread_in_decades": 0.3}, {"celsius": 300, "log10_per_second": {"r²SCAN+rVV10": 1.4, "HSE06-D3(BJ)": 1.2, "rev-vdW-DF2": 1.1, "RPBE": -0.5}, "spread_in_decades": 0.3}, {"celsius": 400, "log10_per_second": {"r²SCAN+rVV10": 1.7, "HSE06-D3(BJ)": 1.6, "rev-vdW-DF2": 1.5, "RPBE": 0.1}, "spread_in_decades": 0.2}]}, {"of": "Backwards from the path's end over the saddle.", "rates": [{"celsius": 100, "log10_per_second": {"r²SCAN+rVV10": -13.6, "HSE06-D3(BJ)": -12.6, "rev-vdW-DF2": -10.5, "RPBE": -10.9}, "spread_in_decades": 3.1}, {"celsius": 200, "log10_per_second": {"r²SCAN+rVV10": -8.0, "HSE06-D3(BJ)": -7.1, "rev-vdW-DF2": -5.5, "RPBE": -5.8}, "spread_in_decades": 2.5}, {"celsius": 300, "log10_per_second": {"r²SCAN+rVV10": -4.2, "HSE06-D3(BJ)": -3.6, "rev-vdW-DF2": -2.2, "RPBE": -2.5}, "spread_in_decades": 2.0}, {"celsius": 400, "log10_per_second": {"r²SCAN+rVV10": -1.6, "HSE06-D3(BJ)": -1.1, "rev-vdW-DF2": 0.1, "RPBE": -0.1}, "spread_in_decades": 1.7}]}]}, "notes": ["HSE06-D3(BJ)'s exact exchange is on VASP's coarser grid (PRECFOCK = Fast). "], "states": {"about": "All of these are r²SCAN+rVV10's, unless a key names another method. An atom's number is its place in the cell, and a bonded neighbour is any atom within about 1.3 times the sum of the covalent radii, which at a saddle can be a mere contact. Energies count from the surface before the step, with any arriving gas far away. An imaginary wavenumber is from DFT's curvature along a direction that the optimiser's model gave, so its size is roughly a lower limit. Stiff vibrations are the harmonic ones above 1300 cm⁻¹, of the atoms around the reacting bonds alone. An atom's moment is that within its Voronoi cell. A slab's gap and edges are those of the whole thin slab at its k-points, surface states and underside included, so they aren't the material's own. Those points omit Γ, so they can overstate even the slab's gap, and serve only to compare states. Where a molecule has no bound empty level, its LUMO is a state of its box. The dipole is the whole cell's, and is positive where its positive end is on top. Bader's charges are left out where their basins were doubtful, and on a slab with covalent bonds between like atoms, where their signs can mislead. Hirshfeld's are on another scale, and are usually several times smaller. ", "in_order": [{"state": "the surface before the step", "is": "a minimum", "bonded_neighbours_Å": {"Si49": "Si48 2.33, Si41 2.33, Si52 2.34", "Si56": "Si51 2.34, Si48 2.38, Si47 2.38"}, "hirshfeld_charges_e": {"Si49": 0.1, "Si56": -0.08}, "gap_eV": {"r²SCAN+rVV10": 0.44, "HSE06-D3(BJ)": 0.8}, "band_edges_from_the_vacuum_eV": {"r²SCAN+rVV10": {"highest_filled": -5.35, "lowest_empty": -4.9}, "HSE06-D3(BJ)": {"highest_filled": -5.5, "lowest_empty": -4.7}}, "dipole_e_Å": -0.22}, {"state": "the arriving gas", "is": "a molecule of H₂", "lengths_Å": {"H74–H73": 0.74}, "stiff_vibrations_per_cm": [4388], "bonded_neighbours_Å": {"H73": "H74 0.74", "H74": "H73 0.74"}, "hirshfeld_charges_e": {"H73": 0.0, "H74": 0.0}, "homo_lumo_gap_eV": {"r²SCAN+rVV10": 10.86, "HSE06-D3(BJ)": 11.46}}, {"state": "the path's start", "is": "a minimum", "energy_eV": -0.06, "lengths_Å": {"H74–Si49": 3.05, "H73–Si56": 4.08, "H74–H73": 0.75}, "stiff_vibrations_per_cm": [4313], "bonded_neighbours_Å": {"Si49": "Si41 2.33, Si48 2.33, Si52 2.35", "Si56": "Si51 2.34, Si48 2.38, Si47 2.38", "H73": "H74 0.75", "H74": "H73 0.75"}, "hirshfeld_charges_e": {"Si49": 0.11, "Si56": -0.09, "H73": 0.0, "H74": 0.0}, "gap_eV": {"r²SCAN+rVV10": 0.46, "HSE06-D3(BJ)": 0.83}, "dipole_e_Å": -0.2}, {"state": "the saddle", "is": "a saddle", "energy_eV": 0.24, "lengths_Å": {"H74–Si49": 1.93, "H73–Si56": 2.01, "H74–H73": 0.9}, "angles_deg": {"H73–H74–Si49": 130, "H74–H73–Si56": 137}, "imaginary_wavenumber_per_cm": 317, "stiff_vibrations_per_cm": [2018], "bonded_neighbours_Å": {"Si49": "Si48 2.33, Si41 2.38, Si52 2.43", "Si56": "Si48 2.34, Si51 2.37, Si47 2.40", "H73": "H74 0.90", "H74": "H73 0.90"}, "hirshfeld_charges_e": {"Si49": 0.09, "Si56": 0.0, "H73": -0.02, "H74": -0.04}, "gap_eV": {"r²SCAN+rVV10": 0.47, "HSE06-D3(BJ)": 0.81}, "dipole_e_Å": -0.17}, {"state": "the path's end", "is": "a minimum", "energy_eV": -1.83, "lengths_Å": {"H74–Si49": 1.49, "H73–Si56": 1.49, "H74–H73": 3.9}, "stiff_vibrations_per_cm": [2151, 2170], "bonded_neighbours_Å": {"Si49": "H74 1.49, Si48 2.36, Si41 2.36, Si52 2.44", "Si56": "H73 1.49, Si47 2.35, Si48 2.35, Si51 2.38", "H73": "Si56 1.49", "H74": "Si49 1.49"}, "hirshfeld_charges_e": {"Si49": 0.06, "Si56": 0.08, "H73": -0.06, "H74": -0.07}, "moments_muB": {"cell": 0.0, "Si52": 0.16, "Si51": -0.16}, "gap_eV": {"r²SCAN+rVV10": 0.35, "HSE06-D3(BJ)": 0.7}, "dipole_e_Å": -0.15}]}, "structures": {"about": "Positions in Å of the reacting groups and the atoms that hold them, with the vacuum along +z. The slab is periodic in its plane, so two bonded atoms may be printed a cell apart. The minima and saddles are r²SCAN+rVV10's.", "the path's start": "Si41 4.23 6.79 13.75; Si47 -1.21 1.36 13.75; Si48 1.36 3.93 13.74; Si49 3.42 4.74 14.49; Si51 2.02 0.70 14.48; Si52 4.99 3.15 15.22; Si56 0.45 2.28 15.20; H73 2.09 5.52 17.04; H74 2.57 6.10 17.08", "the saddle": "Si41 4.17 6.73 13.84; Si47 -1.24 1.39 13.80; Si48 1.42 3.98 13.56; Si49 3.26 4.74 14.77; Si51 2.12 0.67 14.47; Si52 5.00 3.12 15.26; Si56 0.57 2.37 15.03; H73 1.52 3.59 16.32; H74 2.16 4.22 16.27", "the path's end": "Si41 4.20 6.72 13.76; Si47 -1.29 1.33 13.69; Si48 1.45 4.05 13.75; Si49 3.27 4.92 14.97; Si51 2.17 0.58 14.50; Si52 4.98 3.19 15.21; Si56 0.51 2.23 14.90; H73 0.22 2.43 16.35; H74 2.80 5.36 16.32"}, "run_times": ["search for the step's paths with the learned potential PET-MAD and D3(BJ) (74 atoms): 1,080 s on 16 vCPUs (AMD EPYC).", "first guesses at the step's saddles with the learned potential PET-MAD and D3(BJ) (74 atoms): 217 s on 16 vCPUs (AMD EPYC).", "searches for saddles and their ends with a learned potential, and not DFT, 3 runs (74 atoms): 5 to 59 s each on one shared H100.", "turning groups about their bonds, with no energies: 2 s on 4 vCPUs (Intel Xeon).", "relaxations with a learned potential, and not DFT, 2 runs (74 atoms): 9 to 16 s each on one shared H100.", "checks of the proposed structures with the learned potential PET-MAD and D3(BJ), 2 runs (74 atoms): 14 to 67 s each on 8 vCPUs (Intel Xeon).", "r²SCAN+rVV10 relaxation in VASP, with the learned potential PET-MAD choosing the steps, 7 runs (72 to 74 atoms): 325 to 1,130 s each on 32 vCPUs (AMD EPYC, Intel Xeon).", "r²SCAN+rVV10 single point in VASP, after a rough start in RPBE, 15 runs (72 to 74 atoms): 548 to 5,101 s each on 32 vCPUs (AMD EPYC, Intel Xeon).", "r²SCAN+rVV10 relaxation of a molecule in VASP, with the learned potential PET-MAD choosing the steps (2 atoms): 76 s on 8 vCPUs (AMD EPYC).", "r²SCAN+rVV10 single point of a molecule in VASP, after a rough start in RPBE, 2 runs (2 atoms): 32 to 79 s each on 8 vCPUs (AMD EPYC).", "r²SCAN+rVV10 search for saddles and their ends in VASP, with the learned potential PET-MAD choosing the steps (74 atoms): 6,985 s on 32 vCPUs (Intel Xeon).", "search for the lowest product with the learned potential PET-MAD and D3(BJ) (74 atoms): 198 s on 16 vCPUs (AMD EPYC).", "rev-vdW-DF2 single point in VASP, after a rough start in RPBE, 5 runs (72 to 74 atoms): 522 to 1,278 s each on 16 vCPUs (AMD EPYC, Intel Xeon).", "RPBE single point in VASP, after a rough start in RPBE, 5 runs (72 to 74 atoms): 322 to 793 s each on 16 vCPUs (AMD EPYC, Intel Xeon).", "HSE06-D3(BJ) single point in VASP, after a rough start in RPBE, 5 runs (72 to 74 atoms): 469 to 8,262 s each on 32 vCPUs (AMD EPYC, Intel Xeon).", "rev-vdW-DF2 single point of a molecule in VASP, after a rough start in RPBE (2 atoms): 25 s on 8 vCPUs (AMD EPYC).", "RPBE single point of a molecule in VASP, after a rough start in RPBE (2 atoms): 20 s on 8 vCPUs (AMD EPYC).", "HSE06-D3(BJ) single point of a molecule in VASP, after a rough start in RPBE (2 atoms): 20 s on 8 vCPUs (AMD EPYC).", "r²SCAN+rVV10 force constants by finite differences in VASP, 4 runs (72 to 74 atoms): 4,004 to 4,865 s each on 32 vCPUs (AMD EPYC).", "r²SCAN+rVV10 force constants by finite differences in VASP (2 atoms): 261 s on 8 vCPUs (AMD EPYC)."]}